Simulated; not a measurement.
{"formula": "UMn4P2", "space_group": "P4_2/mnm", "property": "plasma frequency and Fermi velocity", "method": {"name": "r²SCAN", "program": "The DFT code and BoltzTraP2 26.3.1", "known_error": "In our tests on 28 metals, its plasma frequencies missed the measured ones by 13% in the median and were mostly too high, most of all in the magnets Fe and FeSn, at 1.7 and 2.6 times the measured."}, "notes": ["BoltzTraP2 interpolated the bands from 176 irreducible k-points. The sums over the Fermi surface are at 300 K, without spin–orbit coupling. The plasma frequency is Drude's, unscreened. All electrons are taken to have one mean free path λ, which isn't calculated. Correlations that make electrons heavier are left out.", "In reality an actinide's 5f bands are much changed by spin–orbit coupling and by correlation, which are left out, so these figures are only a rough guide wherever those bands reach the Fermi level.", "These are the figures of the magnetic order that is given, and can change much with that order.", "The remaining notes are on the crystal's structure and ground state.", "A partly filled 5f shell has several states in r²SCAN, and a calculation can end in one that is up to 0.1 eV per atom above the lowest, with another gap and another ranking of the magnetic orders. In our tests, r²SCAN's volumes for metals with moments on uranium ran from 4% too small to 7% too large.", "DFT can miss strong correlation in the 5f bands of uranium, so the real states at the Fermi level may be quite different.", "r²SCAN can give a metal moments that are too large, or that the real one lacks, and can choose the wrong order.", "r²SCAN's large moments on Mn made several metals' volumes over 5% too large in our tests."], "caution": "The crystal's structure or ground state is in some doubt; see the notes after the results.", "structure": {"cell": {"a": 7.559, "c": 3.687}, "sites": [["U", "2a", 0, 0, 0], ["Mn", "8i", 0.1656, 0.5787, 0], ["P", "4f", 0.2831, 0.2831, 0]], "relaxed_in": "r²SCAN", "starting_structure": "a calculated one from the Materials Project"}, "values": {"plasma_frequency_eV": 2.1, "rms_fermi_velocity_1e5_m_per_s": 1.89, "resistivity_times_mean_free_path_1e-16_ohm_m2": 23.7, "lowest_plasma_frequency_eV": 1.98, "highest_plasma_frequency_eV": 2.15, "resistivity_times_mean_free_path_along_best_axis_1e-16_ohm_m2": 22.0, "resistivity_times_mean_free_path_along_worst_axis_1e-16_ohm_m2": 28.0}, "ground_state": {"method": "r²SCAN", "program": "dft", "energy_above_hull_meV_per_atom": 0, "magnetic_order": "antiferromagnetic"}, "notes_on_the_results": {"notes": ["The plasma frequency is 2.15 eV in the ab plane and 1.98 along c, with a root mean square of 2.10. On their own k-mesh, these sums have 0.71 states per eV and atom at the Fermi level.", "The resistivity times λ is 22.0 × 10⁻¹⁶ Ω m² in the ab plane and 28.0 along c, with a harmonic mean of 23.7.", "The remaining notes are on the crystal's structure and ground state.", "The ground state's moments on uranium are the spins alone, without the orbital moments that spin–orbit coupling brings. The real moments on uranium, and their order, may be quite different, and in many such metals they vanish."]}, "run_times": {"this_property": ["r²SCAN single point with band energies, 3 runs (14 atoms, 448 k-points, spin-polarised): from 85 s (bands at 72 k-points) to 86 s (bands at 176 k-points) on 16 vCPUs (AMD EPYC), summing to 4.3 min.", "BoltzTraP2, band interpolation and Boltzmann transport, 2 runs (14 atoms, 20 bands): 6 s (72 irreducible k-points) and 7 s (176 irreducible k-points) on 4 vCPUs (AMD EPYC).", "Together these used 69 vCPU-minutes."]}}